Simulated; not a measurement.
{"formula": "Y3Ir2Zn", "space_group": "P4/mmm", "property": "optical response and colour of a metal", "method": {"name": "r²SCAN", "program": "dft", "known_error": "In our tests on 21 metals, its reflectance near 633 nm missed the measured one by 4 percentage points in the median, but by 19 to 28 in copper, TiN and AuAl₂, and in an earlier test by 38 in VN."}, "notes": ["The spectrum is that of independent particles, without local fields or spin–orbit coupling. The free electrons' damping isn't calculated, but taken as 0.1 eV. The transitions between bands are smeared by 0.1 eV, and their lifetimes, which would smooth peaks and dips, are left out.", "A reflectance is a flat surface's at normal incidence, and the colour is that of its mirror reflection in daylight. They and ε are means over polarisations. The film is free-standing and has that mean ε, and the sunlight is AM1.5G. The sphere is far smaller than the wavelength, and a value for a range is a mean over photon energy. The dip is the lowest clear local minimum from 390 to 750 nm, and its place is only rough.", "The lowest plasmon is taken as the first energy at which ε₁ rises through zero with an ε₂ under 2, or under 5 if that zero is sharp. The strongest peak of energy loss can lie far higher. Over 8 eV ε₁ often grazes zero, so the plasmon can be many eV wide, and another zero could have counted. Its energy hasn't been tested against measurement."], "structure": {"cell": {"a": 3.455, "c": 10.458}, "sites": [["Y", "1a", 0, 0, 0], ["Y", "2g", 0, 0, 0.321], ["Ir", "2h", 0.5, 0.5, 0.1645], ["Zn", "1d", 0.5, 0.5, 0.5]], "relaxed_in": "r²SCAN", "starting_structure": "a calculated one from the Open Quantum Materials Database"}, "values": {"unscreened_plasma_energy_of_free_electrons_eV": 4.85, "least_unscreened_plasma_energy_over_polarisations_eV": 3.73, "polarisation_of_plasmon_and_onset": "across c", "lowest_plasmon_eV": 12.68, "interband_onset_eV": null, "reflectance_percent": {"450 nm": 36, "550 nm": 46, "633 nm": 57, "650 nm": 60}, "permittivity_at_633_nm": {"ε1": -6.2, "ε2": 12}, "dip_in_reflectance": {"wavelength_nm": 440, "reflectance_percent": 36}, "interband_ε2": {"0.5 eV": 55, "0.75 eV": 30, "1 eV": 22, "1.25 eV": 32, "1.5 eV": 24, "2 eV": 11, "3 eV": 9.7, "5 eV": 11}, "plasmonic_quality_−ε1/ε2_at_633_nm": 0.52, "colour_CIELAB": {"L*": 74, "a*": 4, "b*": 12, "C*": 12}, "sunlight_absorbed_by_an_opaque_piece_percent": 40, "daylight_through_a_10_nm_film_percent": 40, "width_of_hyperbolic_range_eV": 0.25, "absorption_of_a_small_sphere_in_water_um2_per_um3": {"400 to 700 nm": 23, "700 to 1350 nm": 4.8}, "mean_interband_ε2_from_800_to_2500_nm": 30}, "ground_state": {"method": "r²SCAN", "program": "dft", "energy_above_hull_meV_per_atom": 54, "magnetic_order": "none"}, "notes_on_the_results": {"notes": ["The free electrons' plasma energy is 4.85 eV (5.3 across c and 3.7 along c). The plasmon is given for light polarised across c, where the crystal conducts best. That polarisation's ε₁ first rises through zero at 2.32 eV, but with an ε₂ of 7.7 that is too damped to count as a plasmon. The lowest zero that is sharp, or has little loss, is the plasmon at 12.68 eV.", "Up to 8 eV, the mean ε₂ of the transitions between bands has local peaks of 32 at 1.3 eV and 14 at 4.6 eV. For light polarised across c, the ε₂ of the transitions between bands is already over 1 at 0.3 eV, the lowest energy that is looked at, so no onset is given. A clear window, in which it stays under 1 just above the plasmon, is looked for only where the plasmon lies under 5 eV.", "At 633 nm, by axis, ε is −4.4 + 7.9i across c and −9.9 + 20i along c. Depending on the polarisation, it reflects 53% across c and 65% along c, a contrast of 11 points by the unrounded values.", "The absorption of a small sphere of it in water has no strong, clear peak between 0.5 and 5 eV, but rises to 48 μm² per μm³ by 5 eV. The sphere's plasmon needs ε₁ near −3.5 and a small ε₂.", "From 0.87 eV to 1.12 eV the crystal is hyperbolic: ε₁ is negative for one polarisation and positive for another, and in both larger in size than ε₂. The loss matters least at 0.96 eV, where ε is −37 + 29i across c and 25 + 19i along c. Its lower end is set by the positive ε₁, and just beyond it ε is 16 + 17i along c. Its upper end is set by the negative ε₁, and just beyond it ε is −23 + 23i across c."]}, "run_times": {"this_property": ["r²SCAN single point with independent-particle optics (6 atoms, 486 k-points, 104 bands, k·p interpolation between the k-points): 58 s on 4 vCPUs (AMD EPYC)."]}}